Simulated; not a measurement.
{"formula": "TiAuZn2", "space_group": "F-43m", "property": "Bader charges", "method": {"name": "r²SCAN, with Bader's analysis of the density", "program": "our DFT code", "known_error": "In our tests on over 100 crystals, our DFT code's and VASP's mean charges of an element differed by 0.01 e in the median, and by about 0.3 e at most, in perchlorates, where our DFT code's match a calculation with all the electrons."}, "notes": ["Sites are numbered by element in the order of the structure's list, and are given only where an element's atoms differ by 0.05 e or more.", "A Bader charge is not an oxidation state: in a salt it's usually smaller, and in an alloy it also counts how the atoms share the space.", "Our own script averages the atoms' charges, and gives any maximum of the density on a bond between two like atoms of a non-metal or metalloid to those atoms.", "Electrons between the atoms, as in an electride, count as an atom's unless the density has a maximum there.", "The values leave out spin–orbit coupling."], "structure": {"cell": {"a": 6.261}, "sites": [["Ti", "4a", 0, 0, 0], ["Au", "4c", 0.25, 0.25, 0.25], ["Zn", "4b", 0.5, 0.5, 0.5], ["Zn", "4d", 0.75, 0.75, 0.75]], "relaxed_in": "r²SCAN", "starting_structure": "a calculated one from the Open Quantum Materials Database"}, "values": {"mean_charges_e": {"Ti": 1.41, "Au": -1.39, "Zn": -0.01}, "charges_of_unlike_sites_e": {"Zn1": 0.22, "Zn2": -0.23}, "mean_basin_volumes_Å3": {"Ti": 10.5, "Au": 22.7, "Zn": 14.1}}, "ground_state": {"method": "r²SCAN", "program": "our DFT code", "energy_above_hull_meV_per_atom": 46, "magnetic_order": "none"}, "run_times": {"this_property": ["Our DFT code, r²SCAN single point with Bader charges (4 atoms, 15×15×15 k-mesh): 14 s on 4 vCPUs (AMD EPYC)."]}}